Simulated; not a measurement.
{"formula": "ScAl7N8", "space_group": "Cm", "property": "point defect", "of": {"defect": "interstitial Al"}, "method": {"name": "HSE06 supercell at one k-point, with the atoms relaxed from where r²SCAN left them after a search in PBEsol, and corrected for its size, with r²SCAN's changes of energy in a larger supercell of 128 atoms", "program": "VASP 6.6.1, with our DFT code for the band gap and the permittivities, and pydefect 0.10.1 for the correction", "known_error": "This sort of defect wasn't checked systematically, but donors' levels deeper than 0.1 eV were 0.3 eV from measured ones on average, and anion vacancies' 0.5 eV; those tests had no larger supercell and no relaxation in the hybrid."}, "notes": ["Charges from +3 to −3 were calculated, in a supercell of 64 atoms whose images lie 9.8 Å apart. There, at one mean-value k-point, away from Γ, VASP relaxed 79 defect structures with PBEsol, and then, with r²SCAN, the best at each charge that the defect held. A relaxation stops, often at its first step in the second functional, once it is predicted to gain under 4 meV more in the first or 8 meV in the second, and that gain is counted. One that runs out of steps may have up to 50 meV left. The size correction (after Kumagai and Oba) uses a static permittivity of 8.4 to 10.0 by axis.", "The remaining notes are on the crystal's structure and ground state.", "The gap in r²SCAN is typically 20 to 30% too narrow, by our tests."], "caution": "Some of these results are doubtful; see the notes after them.", "values": {"host_band_gap_eV": 5.38, "stable_charges": null, "transition_levels": [{"charges": "+3/+1", "above_valence_band_eV": 3.69, "below_conduction_band_eV": 1.69}, {"charges": "+1/0", "above_valence_band_eV": 4.35, "below_conduction_band_eV": 1.03}, {"charges": "0/-2", "above_valence_band_eV": null, "below_conduction_band_eV": null}]}, "structure": {"cell": {"a": 10.037, "b": 6.321, "c": 7.426, "beta": 132.42}, "sites": [["Sc", "2a", 0, 0, 0], ["Al", "2a", 0.0914, 0, 0.6677], ["Al", "2a", 0.5068, 0, 0.0055], ["Al", "2a", 0.5827, 0, 0.6645], ["Al", "4b", 0.2544, 0.253, 0.5017], ["Al", "4b", 0.3413, 0.2476, 0.1728], ["N", "2a", 0.2063, 0, 1.0004], ["N", "2a", 0.2828, 0, 0.6683], ["N", "2a", 0.7004, 0, 0.0034], ["N", "2a", 0.762, 0, 0.6476], ["N", "4b", 0.0329, 0.2643, 0.1804], ["N", "4b", 0.4455, 0.2523, 0.5033]], "relaxed_in": "r²SCAN", "starting_structure": "an ordered model of a disordered alloy, made by putting other elements into a structure from the Materials Project or the Crystallography Open Database and relaxing it with the learned potential PET-OMat"}, "ground_state": {"method": "r²SCAN", "program": "our DFT code", "energy_above_hull_meV_per_atom": 84, "magnetic_order": "none"}, "notes_on_the_results": {"notes": ["VASP then relaxed the perfect cell and seven of the defect's structures in HSE06, on the same lattice. The perfect cell's atoms moved by up to 0.01 Å, which gained 0.00 eV, and the defect's structures were given the same moves beforehand. The valence-band top is the perfect cell's highest level, moved by r²SCAN's step from its k-point to the true top. The gap of 5.38 eV is HSE06's by our DFT code on r²SCAN's structure, plus the 0.03 eV by which relaxing widened it at the cell's k-point.", "The study in r²SCAN has these doubts. The closed shell at a charge of −1 came out unstable beside a stable open one, from whose structure it wasn't started. So a lower form or spin of it may have been missed, and its energy and levels aren't settled. The hybrid started only from its structures, so a level beside a charge of −1 isn't settled here either.", "With r²SCAN, VASP also relaxed the states that are stable or nearly so in a larger supercell, of 128 atoms whose images lie 11.9 Å apart, and corrected them likewise. That changed their energies by −0.07 eV at +3, +0.15 eV at +2, +0.18 eV at +1, +0.24 eV at 0, +0.34 eV at −1, +0.61 eV at −2 and +0.95 eV at −3. HSE06 wasn't run in that cell, and its energies at those charges are given the same changes. A still larger cell might move a level by up to as much again, either way.", "As the Fermi level rises through the gap, the defect's charge seems to go from +3 to +1, then 0, then −2. (+3/+1) lies 3.69 eV above the valence-band top and 1.69 eV below the conduction-band bottom. It takes more than one electron at once (negative U), and there the charge +2 lies 0.37 eV higher. (+1/0) lies 4.35 eV above the valence-band top and 1.03 eV below the conduction-band bottom. (0/−2) isn't settled, and came out 4.97 eV above the valence-band top and 0.41 eV below the conduction-band bottom. It takes more than one electron at once (negative U), and there the charge −1 lies 0.23 eV higher.", "Counting from the valence-band top, the study from r²SCAN's energies, in HSE06's gap of 5.35 eV on r²SCAN's structure, has (+3/+1) at 3.74 eV; (+1/0) at 4.34 eV; (0/−2) at 5.04 eV. Not all of that study's levels are settled.", "At a charge of +3, it has 6 N at 1.86 to 2.27 Å. At a charge of +1, it has 3 N at 1.82 to 1.96 Å, and one N atom has moved 1.1 Å off its site. At a charge of 0, with one unpaired electron and 59% of the atoms' spin on one Sc and one Al, it has 3 N at 1.82 to 2.05 Å, and one N atom has moved 1.1 Å off its site. At a charge of −2, with one unpaired electron and 37% of the atoms' spin on one Al and one N, it has 1 N at 1.84 Å and 1 Al at 2.25 Å, and one Al atom has moved 1.1 Å away from it.", "At a charge of −1 it can rearrange, but the best such structure that was found misses being stable by 0.23 eV where it comes nearest: it has 3 N at 1.90 to 2.19 Å and 1 Al at 2.27 Å, and one N atom has moved 1.0 Å off its site.", "The defect's own relaxation in HSE06 gained 0.01 eV at +3, 0.01 eV at +2, 0.01 eV at +1, 0.01 eV at 0, 0.02 eV at −1, 0.02 eV at −2 and 0.01 eV at −3.", "The following capture's numbers are only for information, and aren't settled, since one of its two states isn't counted as stable. At a charge of +1 the defect can capture a hole from the valence-band top, which frees 3.31 eV. The atoms then move, by 3.0 amu^½ Å in mass-weighted distance, and give 1.29 eV to phonons, so the emission peaks at 2.03 eV. Of that relaxation, 0.30 eV is the correction for the cell's size, mostly for the ions' polarisation beyond it. The motion and its forces are only those within the cell. By the forces that set off that motion, the phonons' mean energy is 63 meV, and so the Huang–Rhys factor is 20. That makes the band 0.67 eV wide at half its height in the cold, and 0.73 eV at 300 K. The two states' parabolas cross 0.80 eV up, which is the classical barrier to capture without light. Any error in HSE06's gap passes into these energies. This capture is at the level (+2/+1), 3.31 eV above the valence-band top and 2.06 eV below the conduction-band bottom. That isn't among the levels above, since the state at a charge of +2 misses being stable by 0.37 eV where it comes nearest. In that state, with one unpaired electron and 70% of the atoms' spin on two Al and three N, it has 4 N at 1.84 to 2.14 Å, and one Al atom has moved 0.8 Å away from it.", "Each charge's spin was chosen in PBEsol, at a k-point that splits degenerate levels, so a higher one may be the true one. Only its likeliest places were calculated, so a lower one may have been missed. At a charge of −3 the larger supercell changed the energy by far more than is usual, so the two cells may have relaxed to different structures, and the energies and levels there are less sure. Only the nearest neighbours are listed, so longer bonds may be left out.", "HSE06 often makes so wide a gap too narrow, by a few tenths of an eV or, in the widest, by over 2 eV, so levels may lie further from one edge or both than is given, and one just inside the true gap may be missed."]}, "run_times": {"this_property": ["Our DFT code, r²SCAN single point (16 atoms, 63 k-points): 8 s on 4 vCPUs (AMD EPYC).", "Our DFT code, HSE06 single point with band energies (16 atoms, 32 k-points, bands at 3 k-points): 47 s on 16 vCPUs (AMD EPYC).", "Our DFT code, r²SCAN single point with band energies (16 atoms, 108 k-points, bands at 4 k-points): 12 s on 4 vCPUs (AMD EPYC).", "Our DFT code, r²SCAN DFPT Γ-point phonons, permittivity and Born charges with their ground state (16 atoms, 63 k-points, 63-point k-mesh for the density and further k-points of its own for the field's response): 95 s on 16 vCPUs (Intel Xeon).", "pydefect, finite-size charge corrections, 97 runs: 1 to 3 s each on 4 vCPUs, summing to 3.4 min.", "Its runs, timed or not, include those on the perfect crystal, and the semilocal search for the defect's structures."]}}